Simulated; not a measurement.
{"step": "OH* → H* + O*", "face": "NiSi₂(111)", "about": "Part of a network of reactions for the thermal atomic layer deposition of NiSi2 on itself. The slab was cut from the crystal at rev-vdW-DF2's lattice (a = 5.437 Å), and is 10.9 Å thick, with its lowest 50% of atoms held and Si outermost. In rev-vdW-DF2 it had the lowest surface energy of 18 endings of 9 low-index faces that aren't polar, each in its smallest cell, at chemical potentials midway between those of the film's equilibria with its two neighbouring solids. In rev-vdW-DF2's tests of this slab with Cl, CO and an adatom, a finer k-mesh than the energies' moved an energy of adsorption by up to 0.02 eV (2.5%), a wider cell (where the site was the same) by 0.009 eV (1.1%), and more held layers by 0.01 eV (1.2%), where the percentages are of those energies' mean size.", "method": "Plane-wave PAW DFT in our DFT code. rev-vdW-DF2 made the structures and vibrations, from starts that learned potentials proposed, and r²SCAN+rVV10, optB88-vdW and RPBE are single points on those structures. optB88-vdW is close kin to rev-vdW-DF2, so their agreement shows little, and RPBE has no dispersion, so it binds large fragments too weakly. A star marks what is adsorbed. Each fragment is alone in its cell on a clean face, where a film that grows is crowded and rough. Energies are electronic, with no zero-point energy unless they say so. The slab is Ni36Si72, with its lowest 54 atoms held, in a cell of 1.15 nm² by 25 Å, with a dipole correction. Its k-mesh is 2×2 shifted for structures and 3×3 shifted for energies, which are extrapolated from a Gaussian smearing of 0.2 eV. Each energy had a search for lower electronic states. rev-vdW-DF2's also tested for a magnet, and the other methods have spin only where it found one. Wavenumbers are with the slab held still, so by the reduced mass the stretch of a bond to one of its atoms is too low, by up to about half where that atom is much the lighter. Reactants and products are each at their lowest found, and apart, from runs that aren't among those timed here. Atoms count as bonded within 1.22 times the sum of their covalent radii plus 0.1 Å, and hollows of different stacking aren't told apart.", "search": "The learned potential PET-MAD began 18 scans and 40 guesses with the bonds half made, and refined the lowest, which it also tried at 24 other places. Another learned potential climbed from 32 copies of the lowest tops. DFT tried 2 of the lowest paths, and a lower one may exist. Moves between sites and conformers are taken to be faster than the step. One calculator jumped between all these structures, which is the likely cause of any warning on its trajectory's energy.", "known_errors": ["Against 15 barriers of small molecules on Ru, Rh, Ir and NiAl, derived from measurements (three are those of functionals that match molecular beams, one of them RPBE), the mean absolute error was 0.41 eV (46% of the mean size) in rev-vdW-DF2, 0.50 (55%) in r²SCAN+rVV10, 0.35 (39%) in optB88-vdW and 0.16 (18%) in RPBE. On average rev-vdW-DF2 put the 7 from the gas 0.56 eV (77%) too low, the 5 splittings on the surface 0.29 eV (31%) too low and the 3 recombinations 0.28 eV (22%) too high. In rev-vdW-DF2, 29 differences between them of over 0.2 eV (0.87 on average) were 58% off, and 86% had the right sign. So rev-vdW-DF2 missed our pass mark (0.2 eV and 25%, with differences under 50% off and 85% right in sign). RPBE met it. Trends between faces are barely tested. No measured case had a halogen, a precursor or a large ligand, or was on Mo or a silicide.", "A random 162 steps were searched again on PET-MAD alone, about three times as hard and from another seed. In rev-vdW-DF2 its top was over 0.1 eV lower (about 14% of a typical barrier) in 24, and that much higher in 11. Only 10 of the lower ones were converged saddles that lead to the products, and those were at most 0.5 eV lower.", "As a test of the program alone, VASP made r²SCAN+rVV10 single points on the same structures for 1099 steps of smaller fragments without spin. Its barriers differed from our DFT code's by a mean 0.004 eV (0.6% of their mean size), and by at most 0.03."], "outcome": "The top is a saddle that was converged on DFT's forces, with a negative curvature along its mode. DFT relaxations from its two sides gave the structures before and after it. Those could stop at 0.05 eV/Å, so either may be a shelf and no true minimum.", "top_above_the_reactants_eV": {"rev-vdW-DF2": 1.5, "r²SCAN+rVV10": 1.67, "optB88-vdW": 1.5, "RPBE": 1.63, "range": "0.17 eV, 11% of their mean size (0.17 eV without RPBE)"}, "reaction_energy_eV": {"rev-vdW-DF2": 0.78, "r²SCAN+rVV10": 0.86, "optB88-vdW": 0.68, "RPBE": 0.75, "range": "0.18 eV, 23% of their mean size (0.18 eV without RPBE)", "signs": "agree"}, "rates": {"about": "By transition-state theory, at kT/h over the highest in free energy of the top and the two sides, with no tunnelling, diffusion or count of equivalent paths. Where two fragments meet, a constant is per site, and is to be multiplied by both coverages. The adsorbate's atoms vibrate harmonically on a rigid slab, with imaginary modes and those under 50 cm⁻¹ raised to that, which understates the entropy of what is loosely bound.", "°C": [200, 300, 400], "forward": {"rev-vdW-DF2_zero_point_change_to_the_top_eV": -0.17, "rev-vdW-DF2_prefactor_over_the_top_at_300_°C_per_s": "2.1e+12", "log10_rate_constant_per_s": {"rev-vdW-DF2": [-2.0, 0.5, 2.3], "r²SCAN+rVV10": [-3.7, -0.9, 1.1], "optB88-vdW": [-1.9, 0.6, 2.4], "RPBE": [-3.3, -0.6, 1.4], "range": [1.8, 1.5, 1.3], "range_without_RPBE": [1.8, 1.5, 1.3]}}, "backward": {"rev-vdW-DF2_zero_point_change_to_the_top_eV": -0.08, "rev-vdW-DF2_prefactor_over_the_top_at_300_°C_per_s": "3.4e+12", "log10_rate_constant_per_s": {"rev-vdW-DF2": [5.7, 6.9, 7.8], "r²SCAN+rVV10": [4.7, 6.1, 7.1], "optB88-vdW": [4.7, 6.1, 7.1], "RPBE": [4.0, 5.5, 6.6], "range": [1.7, 1.4, 1.2], "range_without_RPBE": [1.0, 0.8, 0.7]}}}, "in_rev-vdW-DF2": {"apart": {"OH*": "O to 1 Si", "H*": "H to 1 Si", "O*": "O to 1 Si"}, "along_the_path": {"before": {"eV_against_the_top_on_the_structures_mesh": -1.52, "parting_O1–H2_Å": 0.97, "bonded": "O to 1 Si"}, "top": {"eV_against_the_top_on_the_structures_mesh": 0.0, "parting_O1–H2_Å": 1.48, "bonded": "O to 1 Si; H to 1 Si"}, "after": {"eV_against_the_top_on_the_structures_mesh": -0.72, "parting_O1–H2_Å": 2.9, "bonded": "O to 1 Ni and 1 Si; H to 1 Si"}}, "at_the_top": {"bonds_to_the_slab_Å": {"O1–Si(s)": [1.63], "H2–Si(s)": [1.69]}, "bader_charge_e": -1.36, "bader_charges_e": {"O1": -1.31, "H2": -0.05}, "work_function_eV": {"clean": 4.74, "with_it": 5.03}, "largest_move_of_a_slab_atom_Å": 0.13, "wavenumbers_cm-1": "1235i 131 222 658 711 1071", "structure_Å": "O1 0.00 0.00 1.28; H2 -0.54 1.37 1.11; Si(s) 0.93 -0.64 0.11; Si(s) -0.96 2.62 0.05"}}, "run_times": ["a search for a fragment's poses with the learned potential PET-MAD (110 atoms): 358 s on 16 vCPUs (AMD EPYC).", "a search for a step's saddles with the learned potential PET-MAD (110 atoms): 2,295 s on 16 vCPUs (AMD EPYC).", "rev-vdW-DF2 search for a saddle and its ends in our DFT code, with the learned potential PET-MAD choosing the steps (110 atoms): 743 s on 16 vCPUs (AMD EPYC).", "rev-vdW-DF2 relaxation of a slab in our DFT code (108 atoms): 33 s on 16 vCPUs (AMD EPYC).", "rev-vdW-DF2 single point on a slab in our DFT code, with a search for lower electronic states, 3 runs (108 to 110 atoms): 17 to 307 s each on 16 vCPUs (AMD EPYC).", "r²SCAN+rVV10 single point on a slab in our DFT code, with a search for lower electronic states, 2 runs (108 to 110 atoms): 141 to 229 s each on 16 vCPUs (AMD EPYC).", "optB88-vdW single point on a slab in our DFT code, with a search for lower electronic states, 2 runs (108 to 110 atoms): 29 to 51 s each on 16 vCPUs (AMD EPYC).", "RPBE single point on a slab in our DFT code, with a search for lower electronic states, 2 runs (108 to 110 atoms): 35 to 36 s each on 16 vCPUs (AMD EPYC).", "searches for saddles and their ends with a learned potential, and not DFT (110 atoms): 23 s on one shared H100.", "rev-vdW-DF2 force constants of an adsorbate by finite differences in our DFT code (110 atoms): 182 s on 16 vCPUs (AMD EPYC)."]}